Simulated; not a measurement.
{"formula": "Ti4RuAg", "space_group": "P4/mmm", "property": "relaxed structure and formation energy", "method": {"name": "r²SCAN", "program": "dft", "known_error": "On alloys and other crystals with few anions or none in our tests, it missed measured formation enthalpies by 0.05 eV per atom and volumes by 1.5% on average. Its competing phases and elements may have used any of our builds. Put on one zero, their energies agreed within 0.13 meV per atom in nine of ten, but about one magnetic run in fifty ended in another state."}, "notes": ["A learned potential took the relaxation's first steps, and DFT finished it. No distortion of lower symmetry was looked for, except any that an order of spins or orbitals brings, so the crystal may be unstable against one.", "The hull is built from a list of measured and predicted phases of these elements, in the same method. Most of those were relaxed by a learned potential and then loosely by DFT, which in a few left the potential's cell as it was.", "In our tests the cohesive energies of 22 transition metals missed by 0.4 eV per atom on average, and a compound carries its elements' errors in proportion.", "The states at the Fermi level are averaged over about 0.1 eV.", "A label such as Ti1 counts that element's sites, in the structure's order.", "The formation energy is relative to ω-Ti (lower in r²SCAN than its usual form), hcp Ru and fcc Ag.", "Our list of phases has no other structure of this formula, so none was compared."], "values": {"formation_energy_eV_per_atom": -0.294, "energy_above_hull_meV_per_atom": 15, "cohesive_energy_eV_per_atom": 4.94, "band_gap_eV": 0.0, "states_at_fermi_level_per_eV_per_atom": 0.47, "unenhanced_sommerfeld_coefficient_mJ_per_K2_per_mol_of_atoms": 1.11, "density_g_per_cm3": 6.84, "volume_Å3_per_atom": 16.21, "magnetic_order": "none", "dimensions_of_bonding": 3, "is_polar": false, "nearest_neighbours_Å": {"Ti–Ru": 2.64, "Ti–Ti": 2.81, "Ti–Ag": 2.9}, "neighbours": {"Ti1": "8 Ti (4 at 2.81 and 4 at 3.03 Å), 4 Ag at 2.90 Å and 1 Ru at 3.36 Å", "Ti2": "4 Ru at 2.64 Å and 9 Ti (4 at 2.81, 4 at 3.03 and 1 at 3.08 Å)", "Ru": "10 Ti (8 at 2.64 and 2 at 3.36 Å) and 4 Ru at 3.03 Å", "Ag": "8 Ti at 2.90 Å and 4 Ag at 3.03 Å [cuboctahedron]"}, "lowest_mixture_of_other_formulas": [{"formula": "Ti2Ag", "space_group": "I4/mmm", "share_of_atoms": 0.5, "formation_energy_eV_per_atom": -0.043, "structure_is_from": "the Materials Project"}, {"formula": "Ti3Ru2", "space_group": "I4/mmm", "share_of_atoms": 0.333, "formation_energy_eV_per_atom": -0.688, "structure_is_from": "our own calculations"}, {"formula": "Ti4Ru", "space_group": "R-3m", "share_of_atoms": 0.167, "formation_energy_eV_per_atom": -0.348, "structure_is_by_analogy": true}], "energy_above_that_mixture_meV_per_atom": 15}, "structure": {"cell": {"a": 3.026, "c": 10.619}, "sites": [["Ti", "2g", 0, 0, 0.316], ["Ti", "2h", 0.5, 0.5, 0.1449], ["Ru", "1a", 0, 0, 0], ["Ag", "1d", 0.5, 0.5, 0.5]], "relaxed_in": "r²SCAN", "before_relaxation": {"source": "a calculated one, made by putting other elements into a structure from the Materials Project or the Crystallography Open Database and relaxing it with the learned potential PET-OMat", "space_group": "P4/mmm", "cell": {"a": 3.035, "c": 10.709}, "sites": [["Ti", "2g", 0, 0, 0.3151], ["Ti", "2h", 0.5, 0.5, 0.1448], ["Ru", "1a", 0, 0, 0], ["Ag", "1d", 0.5, 0.5, 0.5]]}}, "notes_on_the_results": {"notes": ["No lower state came from starting with parallel or opposed spins."]}, "run_times": {"relaxation_and_ground_state": ["The learned potential PET-MAD, first guess at the structure, which DFT may not use (6 atoms): 12 s on 4 vCPUs (AMD EPYC).", "r²SCAN single point, 13 runs: from 6 s (6 atoms, 400 k-points, light settings) to 35 s (12 atoms, 200 k-points, spin-polarised, light settings) on 4 vCPUs (AMD EPYC), summing to 3.2 min.", "r²SCAN relaxation (6 atoms, 392 k-points, 5 steps): 13 s on 4 vCPUs (AMD EPYC).", "r²SCAN relaxation (6 atoms, 864 k-points, 4 steps): 8 s on 16 vCPUs (AMD EPYC).", "r²SCAN single point with band energies (6 atoms, 486 k-points, bands at 207 k-points): 14 s on 4 vCPUs (AMD EPYC).", "Together these used 18 vCPU-minutes."]}}